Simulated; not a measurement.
{"series": "Ir in place of Pt at the dislocations of Pt", "what_changes": "the dislocation", "about": "These values are gathered from the members' own records, and the series may have further members that aren't given here. A pair of members is compared in the methods that have both. The methods disagree on it if two put it in opposite orders, each by more than any stated margin, and it's otherwise too close to tell if one is within that margin. Signs are counted likewise. A percentage is null where the mean size is within the margin. Agreement between methods doesn't show that they're right.", "quantities": [{"quantity": "the binding energy at the best place found, in eV (positive for attraction)", "methods_and_checks": ["Plane-wave PAW DFT, on periodic arrays of dislocations 1 to 4 nm apart. PBEsol relaxed the structures, or RPBE those of Fe, Co and Ni, and the other methods are single points. This kind of calculation narrowly missed its check against measurements. r²SCAN gave 9 of 13 bindings within a factor of 1.5 (median error 18%), while H in Al, N in Fe, O in Ta and Ag in Al were 36 to 70% too weak. Differences between like cases had 13 of 16 signs right, but a median error of 53%, where 50% was allowed. That covers only the hosts Al, Fe, Ni, Cu, Ag, Ta and W."], "members": [{"member": "1/2⟨110⟩ edge dislocation", "note": "Its record lists doubts.", "PBEsol": 0.0, "r²SCAN": 0.01, "RPBE": 0.02}, {"member": "1/2⟨110⟩ 60° dislocation", "note": "Its record lists doubts.", "PBEsol": 0.0, "r²SCAN": 0.02, "RPBE": 0.02}], "agreement": {"margin": 0.03, "all methods": {"on_each_member's_sign": {"agree": 0, "disagree": 0, "too_close_to_tell": 2}, "on_each_pair's_order": {"agree": 0, "disagree": 0, "too_close_to_tell": 1}}, "r²SCAN against PBEsol": {"on_each_member's_sign": {"agree": 0, "disagree": 0, "too_close_to_tell": 2}, "on_each_pair's_order": {"agree": 0, "disagree": 0, "too_close_to_tell": 1}, "mean_difference": 0.015, "mean_absolute_difference_as_percent_of_the_mean_size": null, "mean_absolute_difference_in_changes_between_members_as_percent_of_their_mean_size": null}, "RPBE against PBEsol": {"on_each_member's_sign": {"agree": 0, "disagree": 0, "too_close_to_tell": 2}, "on_each_pair's_order": {"agree": 0, "disagree": 0, "too_close_to_tell": 1}, "mean_difference": 0.02, "mean_absolute_difference_as_percent_of_the_mean_size": null, "mean_absolute_difference_in_changes_between_members_as_percent_of_their_mean_size": null}}}]}